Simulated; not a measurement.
{"formula": "RbK(OH)2", "space_group": "I4/m", "property": "spin–orbit splittings at the band edges", "method": {"name": "r²SCAN with spin–orbit coupling", "program": "dft", "known_error": "In our tests on 11 semiconductors with no atom heavier than tellurium, r²SCAN's split-off energies were typically 5% under the measured ones (in Carrier and Wei, arXiv:cond-mat/0403409), while its gaps are usually too narrow, and its spin splittings have had only one test against measurement (Sakano et al., arXiv:1205.3005)."}, "notes": ["The bands, and so the gap, were made self-consistent with spin–orbit coupling, with no atom moved.", "The crystal has an inversion, which with time reversal keeps every level twofold, so no band's spins are split.", "Coordinates of k are in the reciprocal axes of the conventional cell.", "The remaining notes are on the crystal's structure and ground state.", "The gap in r²SCAN is typically 20 to 30% too narrow, by our tests."], "structure": {"cell": {"a": 6.761, "c": 7.449}, "sites": [["Rb", "4e", 0, 0, 0.2168], ["K", "4d", 0, 0.5, 0.25], ["O", "8h", 0.2207, 0.3187, 0], ["H", "8h", 0.2756, 0.6428, 0]], "relaxed_in": "r²SCAN", "starting_structure": "a calculated one, made by putting other elements into a structure from the Materials Project or the Crystallography Open Database and relaxing it with the learned potential PET-OMat"}, "values": {"r²SCAN_gap_without_the_coupling_eV": 4.77, "r²SCAN_gap_with_the_coupling_eV": 4.77, "valence_top_at": "near k = (0, 0, 0.17)", "conduction_bottom_at": "Γ", "valence_spin_splitting_meV": 0, "valence_spin_splitting_coefficient_α_eV_Å": 0, "conduction_spin_splitting_meV": 0, "conduction_spin_splitting_coefficient_α_eV_Å": 0}, "ground_state": {"method": "r²SCAN", "program": "dft", "energy_above_hull_meV_per_atom": 27, "magnetic_order": "none"}, "notes_on_the_results": {"notes": ["Without the coupling, neither edge is a threefold level that lies clear of the other bands, so no split-off energy is given."]}, "run_times": {"this_property": ["r²SCAN+SOC single point with band energies (12 atoms, 4×4×4 k-mesh, with a search for the band edges over many further k-points): 4 s on 16 vCPUs (Intel Xeon)."]}}